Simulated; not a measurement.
{"formula": "Mg3Cr2Si3O12", "space_group": "Ia-3d", "property": "infrared spectrum", "method": {"name": "r²SCAN+U (U = 1 eV on Cr), from the harmonic vibrations at Γ and the Born charges, with those charges from Berry phases, and with the electronic permittivity in HSE06", "program": "dft", "known_error": "In our tests of r²SCAN on 200 measured infrared and Raman lines of 41 crystals, half of the frequencies were within 1.6% and nine in ten within 7%, soft ones worst, but no intensity was compared with a measurement; none of those tests was on a magnet."}, "notes": ["In our tests HSE06's electronic permittivity was 5% below the measured one in MnO, and 7 to 25% below PBEsol+U's in four oxides.", "By symmetry, the optical modes are 3A1g + 8Eg + 14T2g, seen in Raman spectra alone; 17T1u, seen in infrared spectra alone; and 5A1u + 5A2g + 5A2u + 10Eu + 14T1g + 16T2u, seen in neither.", "Only a few kinds of bond are examined in naming a mode's motion, so it may also stretch others.", "The lines are at their harmonic, transverse frequencies. Stability away from Γ wasn't calculated. Intensities are areas, averaged over directions and for a mole of the formula as it's written. A relative one has the largest as 100, and is null where symmetry forbids the line. Only the main shares of the kinetic energy are given.", "The remaining notes are on the crystal's structure and ground state.", "In our tests on oxides, the gap in r²SCAN with a U missed measured ones by 0.5 eV on average, and was about as often too wide as too narrow.", "r²SCAN+U can choose the wrong magnetic order, or give one to a crystal that really has none."], "caution": "The crystal's structure or ground state is in some doubt; see the notes after the results.", "values": {"infrared_active_lines": 17, "strongest_line_cm-1": 841, "its_intensity_km_per_mol": 4403, "total_intensity_km_per_mol": 15945, "highest_polar_longitudinal_frequency_cm-1": 1030, "lines": [{"frequency_cm-1": 107, "symmetry": "T2g", "relative_intensity": null, "raman_active": true, "kinetic_energy": "Mg 76%, O 22%"}, {"frequency_cm-1": 112, "symmetry": "T1u", "relative_intensity": 0, "raman_active": false, "kinetic_energy": "O 58%, Cr 18%, Si 18%"}, {"frequency_cm-1": 116, "symmetry": "A2u", "relative_intensity": null, "raman_active": false, "kinetic_energy": "O 59%, Cr 31%", "motion": "turns SiO₄ groups"}, {"frequency_cm-1": 116, "symmetry": "T1u", "relative_intensity": 11, "raman_active": false, "kinetic_energy": "Mg 67%, Cr 16%, O 15%"}, {"frequency_cm-1": 120, "symmetry": "T2u", "relative_intensity": null, "raman_active": false, "kinetic_energy": "Mg 91%"}, {"frequency_cm-1": 155, "symmetry": "T1g", "relative_intensity": null, "raman_active": false, "kinetic_energy": "Mg 94%"}, {"frequency_cm-1": 162, "symmetry": "T1g", "relative_intensity": null, "raman_active": false, "kinetic_energy": "O 60%, Mg 30%"}, {"frequency_cm-1": 173, "symmetry": "Eu", "relative_intensity": null, "raman_active": false, "kinetic_energy": "O 54%, Cr 26%, Si 20%", "motion": "shifts SiO₄ groups"}, {"frequency_cm-1": 174, "symmetry": "T2g", "relative_intensity": null, "raman_active": true, "kinetic_energy": "O 74%, Si 20%", "motion": "shifts SiO₄ groups"}, {"frequency_cm-1": 174, "symmetry": "T1u", "relative_intensity": 22, "raman_active": false, "kinetic_energy": "Mg 81%"}, {"frequency_cm-1": 180, "symmetry": "T1g", "relative_intensity": null, "raman_active": false, "kinetic_energy": "Mg 67%, O 30%"}, {"frequency_cm-1": 188, "symmetry": "T2u", "relative_intensity": null, "raman_active": false, "kinetic_energy": "Cr 43%, O 33%, Si 15%"}, {"frequency_cm-1": 194, "symmetry": "T1u", "relative_intensity": 0, "raman_active": false, "kinetic_energy": "O 47%, Mg 32%, Cr 20%"}, {"frequency_cm-1": 196, "symmetry": "T2u", "relative_intensity": null, "raman_active": false, "kinetic_energy": "O 34%, Mg 33%, Cr 21%"}, {"frequency_cm-1": 197, "symmetry": "Eg", "relative_intensity": null, "raman_active": true, "kinetic_energy": "Mg 45%, O 32%, Si 23%"}, {"frequency_cm-1": 201, "symmetry": "A2g", "relative_intensity": null, "raman_active": false, "kinetic_energy": "Mg 46%, O 34%, Si 20%"}, {"frequency_cm-1": 208, "symmetry": "T2g", "relative_intensity": null, "raman_active": true, "kinetic_energy": "O 59%, Mg 27%"}, {"frequency_cm-1": 232, "symmetry": "T1u", "relative_intensity": 2, "raman_active": false, "kinetic_energy": "Mg 39%, O 34%, Si 21%"}, {"frequency_cm-1": 236, "symmetry": "T2u", "relative_intensity": null, "raman_active": false, "kinetic_energy": "O 75%, Cr 20%", "motion": "turns SiO₄ groups"}, {"frequency_cm-1": 250, "symmetry": "T2u", "relative_intensity": null, "raman_active": false, "kinetic_energy": "Mg 36%, O 27%, Cr 22%"}, {"frequency_cm-1": 253, "symmetry": "T2g", "relative_intensity": null, "raman_active": true, "kinetic_energy": "Mg 80%, O 18%"}, {"frequency_cm-1": 257, "symmetry": "T1g", "relative_intensity": null, "raman_active": false, "kinetic_energy": "O 77%, Si 20%", "motion": "shifts SiO₄ groups"}, {"frequency_cm-1": 259, "symmetry": "Eu", "relative_intensity": null, "raman_active": false, "kinetic_energy": "Cr 45%, Mg 39%, O 15%"}, {"frequency_cm-1": 269, "symmetry": "A1u", "relative_intensity": null, "raman_active": false, "kinetic_energy": "Cr 68%, O 32%"}, {"frequency_cm-1": 280, "symmetry": "A2g", "relative_intensity": null, "raman_active": false, "kinetic_energy": "O 55%, Mg 41%"}, {"frequency_cm-1": 282, "symmetry": "T1u", "relative_intensity": 1, "raman_active": false, "kinetic_energy": "O 75%, Cr 16%", "motion": "turns SiO₄ groups"}, {"frequency_cm-1": 284, "symmetry": "T2u", "relative_intensity": null, "raman_active": false, "kinetic_energy": "Cr 46%, O 31%, Mg 19%"}, {"frequency_cm-1": 287, "symmetry": "A2u", "relative_intensity": null, "raman_active": false, "kinetic_energy": "Mg 88%"}, {"frequency_cm-1": 291, "symmetry": "T1g", "relative_intensity": null, "raman_active": false, "kinetic_energy": "O 84%", "motion": "turns SiO₄ groups"}, {"frequency_cm-1": 303, "symmetry": "Eu", "relative_intensity": null, "raman_active": false, "kinetic_energy": "O 38%, Mg 34%, Cr 26%"}, {"frequency_cm-1": 305, "symmetry": "T1g", "relative_intensity": null, "raman_active": false, "kinetic_energy": "Mg 81%, O 16%"}, {"frequency_cm-1": 306, "symmetry": "T1u", "relative_intensity": 31, "raman_active": false, "kinetic_energy": "Mg 41%, O 36%"}, {"frequency_cm-1": 309, "symmetry": "T2u", "relative_intensity": null, "raman_active": false, "kinetic_energy": "O 71%, Si 16%"}, {"frequency_cm-1": 313, "symmetry": "T2g", "relative_intensity": null, "raman_active": true, "kinetic_energy": "O 67%, Si 28%", "motion": "shifts SiO₄ groups"}, {"frequency_cm-1": 316, "symmetry": "T1g", "relative_intensity": null, "raman_active": false, "kinetic_energy": "O 59%, Si 29%"}, {"frequency_cm-1": 323, "symmetry": "Eg", "relative_intensity": null, "raman_active": true, "kinetic_energy": "Mg 51%, O 43%"}, {"frequency_cm-1": 334, "symmetry": "T1u", "relative_intensity": 11, "raman_active": false, "kinetic_energy": "O 59%, Cr 36%"}, {"frequency_cm-1": 335, "symmetry": "T2g", "relative_intensity": null, "raman_active": true, "kinetic_energy": "O 65%, Si 33%"}, {"frequency_cm-1": 336, "symmetry": "Eu", "relative_intensity": null, "raman_active": false, "kinetic_energy": "O 53%, Cr 25%, Mg 20%"}, {"frequency_cm-1": 341, "symmetry": "A1u", "relative_intensity": null, "raman_active": false, "kinetic_energy": "O 62%, Si 36%", "motion": "shifts SiO₄ groups"}, {"frequency_cm-1": 342, "symmetry": "Eg", "relative_intensity": null, "raman_active": true, "kinetic_energy": "O 99%", "motion": "turns SiO₄ groups"}, {"frequency_cm-1": 356, "symmetry": "Eg", "relative_intensity": null, "raman_active": true, "kinetic_energy": "O 100%", "motion": "bends SiO₄ groups"}, {"frequency_cm-1": 365, "symmetry": "A2u", "relative_intensity": null, "raman_active": false, "kinetic_energy": "O 85%", "motion": "bends SiO₄ groups"}, {"frequency_cm-1": 367, "symmetry": "A1g", "relative_intensity": null, "raman_active": true, "kinetic_energy": "O 100%"}, {"frequency_cm-1": 368, "symmetry": "T1g", "relative_intensity": null, "raman_active": false, "kinetic_energy": "O 88%", "motion": "turns SiO₄ groups"}, {"frequency_cm-1": 375, "symmetry": "Eu", "relative_intensity": null, "raman_active": false, "kinetic_energy": "O 71%, Cr 25%", "motion": "bends SiO₄ groups"}, {"frequency_cm-1": 376, "symmetry": "T2u", "relative_intensity": null, "raman_active": false, "kinetic_energy": "O 69%, Si 20%"}, {"frequency_cm-1": 378, "symmetry": "T1u", "relative_intensity": 3, "raman_active": false, "kinetic_energy": "O 42%, Cr 40%"}, {"frequency_cm-1": 387, "symmetry": "T2g", "relative_intensity": null, "raman_active": true, "kinetic_energy": "O 80%, Si 19%"}, {"frequency_cm-1": 397, "symmetry": "T2u", "relative_intensity": null, "raman_active": false, "kinetic_energy": "O 59%, Cr 39%"}, {"frequency_cm-1": 404, "symmetry": "T1u", "relative_intensity": 30, "raman_active": false, "kinetic_energy": "Cr 50%, O 35%"}, {"frequency_cm-1": 425, "symmetry": "A2g", "relative_intensity": null, "raman_active": false, "kinetic_energy": "O 86%", "motion": "bends SiO₄ groups"}, {"frequency_cm-1": 444, "symmetry": "T1u", "relative_intensity": 24, "raman_active": false, "kinetic_energy": "O 86%", "motion": "bends SiO₄ groups"}, {"frequency_cm-1": 450, "symmetry": "A1u", "relative_intensity": null, "raman_active": false, "kinetic_energy": "O 77%", "motion": "bends SiO₄ groups"}, {"frequency_cm-1": 462, "symmetry": "T2u", "relative_intensity": null, "raman_active": false, "kinetic_energy": "O 73%, Cr 23%"}, {"frequency_cm-1": 467, "symmetry": "T2g", "relative_intensity": null, "raman_active": true, "kinetic_energy": "O 92%", "motion": "bends SiO₄ groups"}, {"frequency_cm-1": 469, "symmetry": "T1g", "relative_intensity": null, "raman_active": false, "kinetic_energy": "O 99%", "motion": "bends SiO₄ groups"}, {"frequency_cm-1": 471, "symmetry": "Eu", "relative_intensity": null, "raman_active": false, "kinetic_energy": "O 54%, Cr 37%", "motion": "stretches Cr–O"}, {"frequency_cm-1": 472, "symmetry": "A2u", "relative_intensity": null, "raman_active": false, "kinetic_energy": "Cr 52%, O 47%", "motion": "stretches Cr–O"}, {"frequency_cm-1": 495, "symmetry": "Eg", "relative_intensity": null, "raman_active": true, "kinetic_energy": "O 97%", "motion": "bends SiO₄ groups"}, {"frequency_cm-1": 499, "symmetry": "T2u", "relative_intensity": null, "raman_active": false, "kinetic_energy": "O 63%, Cr 24%"}, {"frequency_cm-1": 500, "symmetry": "Eu", "relative_intensity": null, "raman_active": false, "kinetic_energy": "O 99%", "motion": "bends SiO₄ groups"}, {"frequency_cm-1": 504, "symmetry": "T1g", "relative_intensity": null, "raman_active": false, "kinetic_energy": "O 72%, Si 28%", "motion": "bends SiO₄ groups"}, {"frequency_cm-1": 517, "symmetry": "T1u", "relative_intensity": 2, "raman_active": false, "kinetic_energy": "O 59%, Si 21%, Cr 20%", "motion": "bends SiO₄ groups"}, {"frequency_cm-1": 519, "symmetry": "T2g", "relative_intensity": null, "raman_active": true, "kinetic_energy": "O 71%, Si 29%", "motion": "bends SiO₄ groups"}, {"frequency_cm-1": 538, "symmetry": "A1g", "relative_intensity": null, "raman_active": true, "kinetic_energy": "O 100%"}, {"frequency_cm-1": 562, "symmetry": "T1u", "relative_intensity": 28, "raman_active": false, "kinetic_energy": "O 58%, Cr 25%, Si 16%", "motion": "bends SiO₄ groups"}, {"frequency_cm-1": 570, "symmetry": "A2g", "relative_intensity": null, "raman_active": false, "kinetic_energy": "O 62%, Si 36%", "motion": "bends SiO₄ groups"}, {"frequency_cm-1": 571, "symmetry": "T1g", "relative_intensity": null, "raman_active": false, "kinetic_energy": "O 83%", "motion": "bends SiO₄ groups"}, {"frequency_cm-1": 593, "symmetry": "T2g", "relative_intensity": null, "raman_active": true, "kinetic_energy": "O 89%", "motion": "bends SiO₄ groups"}, {"frequency_cm-1": 604, "symmetry": "T2u", "relative_intensity": null, "raman_active": false, "kinetic_energy": "O 73%", "motion": "bends SiO₄ groups"}, {"frequency_cm-1": 617, "symmetry": "T2u", "relative_intensity": null, "raman_active": false, "kinetic_energy": "O 75%, Cr 18%", "motion": "bends SiO₄ groups"}, {"frequency_cm-1": 624, "symmetry": "Eu", "relative_intensity": null, "raman_active": false, "kinetic_energy": "O 65%, Si 22%", "motion": "bends SiO₄ groups"}, {"frequency_cm-1": 624, "symmetry": "Eg", "relative_intensity": null, "raman_active": true, "kinetic_energy": "O 73%, Si 23%", "motion": "bends SiO₄ groups"}, {"frequency_cm-1": 632, "symmetry": "T2g", "relative_intensity": null, "raman_active": true, "kinetic_energy": "O 80%, Si 19%", "motion": "bends SiO₄ groups"}, {"frequency_cm-1": 646, "symmetry": "T1u", "relative_intensity": 0, "raman_active": false, "kinetic_energy": "O 66%, Si 19%", "motion": "bends SiO₄ groups"}, {"frequency_cm-1": 687, "symmetry": "A1u", "relative_intensity": null, "raman_active": false, "kinetic_energy": "O 74%, Cr 16%", "motion": "bends SiO₄ groups"}, {"frequency_cm-1": 841, "symmetry": "T1u", "relative_intensity": 100, "raman_active": false, "kinetic_energy": "O 59%, Si 41%", "motion": "stretches Si–O antisymmetrically"}, {"frequency_cm-1": 851, "symmetry": "T2u", "relative_intensity": null, "raman_active": false, "kinetic_energy": "O 69%, Si 31%", "motion": "stretches Si–O antisymmetrically"}, {"frequency_cm-1": 861, "symmetry": "T1g", "relative_intensity": null, "raman_active": false, "kinetic_energy": "O 65%, Si 35%", "motion": "stretches Si–O antisymmetrically"}, {"frequency_cm-1": 862, "symmetry": "T1u", "relative_intensity": 48, "raman_active": false, "kinetic_energy": "O 62%, Si 38%", "motion": "stretches Si–O antisymmetrically"}, {"frequency_cm-1": 865, "symmetry": "Eg", "relative_intensity": null, "raman_active": true, "kinetic_energy": "O 100%", "motion": "stretches Si–O symmetrically"}, {"frequency_cm-1": 874, "symmetry": "A2u", "relative_intensity": null, "raman_active": false, "kinetic_energy": "O 98%", "motion": "stretches Si–O symmetrically"}, {"frequency_cm-1": 874, "symmetry": "T2g", "relative_intensity": null, "raman_active": true, "kinetic_energy": "O 60%, Si 40%", "motion": "stretches Si–O antisymmetrically"}, {"frequency_cm-1": 879, "symmetry": "T2u", "relative_intensity": null, "raman_active": false, "kinetic_energy": "O 69%, Si 28%", "motion": "stretches Si–O"}, {"frequency_cm-1": 880, "symmetry": "T1g", "relative_intensity": null, "raman_active": false, "kinetic_energy": "O 96%", "motion": "stretches Si–O symmetrically"}, {"frequency_cm-1": 892, "symmetry": "Eu", "relative_intensity": null, "raman_active": false, "kinetic_energy": "O 95%", "motion": "stretches Si–O symmetrically"}, {"frequency_cm-1": 902, "symmetry": "T2u", "relative_intensity": null, "raman_active": false, "kinetic_energy": "O 75%, Si 23%", "motion": "stretches Si–O"}, {"frequency_cm-1": 904, "symmetry": "A1g", "relative_intensity": null, "raman_active": true, "kinetic_energy": "O 100%", "motion": "stretches Si–O symmetrically"}, {"frequency_cm-1": 907, "symmetry": "T2g", "relative_intensity": null, "raman_active": true, "kinetic_energy": "O 61%, Si 39%", "motion": "stretches Si–O antisymmetrically"}, {"frequency_cm-1": 913, "symmetry": "Eu", "relative_intensity": null, "raman_active": false, "kinetic_energy": "O 56%, Si 44%", "motion": "stretches Si–O antisymmetrically"}, {"frequency_cm-1": 932, "symmetry": "T1u", "relative_intensity": 50, "raman_active": false, "kinetic_energy": "O 57%, Si 42%", "motion": "stretches Si–O antisymmetrically"}, {"frequency_cm-1": 945, "symmetry": "Eg", "relative_intensity": null, "raman_active": true, "kinetic_energy": "O 57%, Si 43%", "motion": "stretches Si–O antisymmetrically"}, {"frequency_cm-1": 954, "symmetry": "T1g", "relative_intensity": null, "raman_active": false, "kinetic_energy": "O 66%, Si 33%", "motion": "stretches Si–O antisymmetrically"}, {"frequency_cm-1": 982, "symmetry": "A1u", "relative_intensity": null, "raman_active": false, "kinetic_energy": "O 56%, Si 44%", "motion": "stretches Si–O antisymmetrically"}, {"frequency_cm-1": 1013, "symmetry": "A2g", "relative_intensity": null, "raman_active": false, "kinetic_energy": "O 63%, Si 37%", "motion": "stretches Si–O antisymmetrically"}, {"frequency_cm-1": 1045, "symmetry": "T2g", "relative_intensity": null, "raman_active": true, "kinetic_energy": "O 61%, Si 38%", "motion": "stretches Si–O antisymmetrically"}]}, "structure": {"cell": {"a": 11.609}, "sites": [["Mg", "24c", 0.125, 0, 0.25], ["Cr", "16a", 0, 0, 0], ["Si", "24d", 0.375, 0, 0.25], ["O", "96h", 0.0338, 0.0541, 0.657]], "relaxed_in": "r²SCAN+U (U = 1 eV on Cr)", "starting_structure": "a calculated one from the Materials Project"}, "ground_state": {"method": "r²SCAN+U", "program": "dft", "energy_above_hull_meV_per_atom": 49, "magnetic_order": "antiferromagnetic", "kind_of_order_is_decided_in_this_method": false}, "notes_on_the_results": {"notes": ["The Born charges, as means over directions and each element's atoms, are 2.27 for Mg, 3.19 for Cr, 3.41 for Si and −1.95 for O. A line's dipole needn't follow from the mean Born charges, since their principal values run from −2.84 to −1.43 for O. A flat surface's strongest phonon polariton, at which the permittivity is −1, lies at 996 cm⁻¹, and most of its motion is that of lines of higher frequency than the one at 841 cm⁻¹.", "The remaining notes are on the crystal's structure and ground state.", "The magnetic order is undecided, since the lowest states are too close to rank with confidence.", "The gap depends on the order: in r²SCAN+U and on the same k-points, another state, with a net moment of 1.5 μB per formula unit, has a gap that is 0.15 eV narrower."]}, "run_times": {"this_property": ["r²SCAN+U finite-difference Γ-point phonons with their ground state (80 atoms, 3×3×3 k-mesh, spin-polarised): 21 min on 16 vCPUs (AMD EPYC).", "r²SCAN+U single point with Berry-phase polarisation, 12 runs (80 atoms, 3×3×3 k-mesh, spin-polarised): 4.6 to 21 min each on 16 vCPUs, summing to 3.0 h.", "HSE06 single point (80 atoms, 2×2×2 k-mesh, spin-polarised): 92 s on 16 vCPUs (AMD EPYC).", "HSE06 DFPT permittivity and Born charges with their ground state (80 atoms, 2×2×2 k-mesh, spin-polarised): 22 min on 32 vCPUs (AMD EPYC).", "Together these used 65 vCPU-hours."]}}